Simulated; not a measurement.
{"formula": "V(PO4)(OH)", "space_group": "P-1", "property": "magnetic ground state among collinear orders", "method": {"name": "r²SCAN+U (U = 1 eV on V)", "program": "dft", "known_error": "On oxides and halides with a U in our tests, it told rightly whether a magnet has a net moment or is an antiferromagnet in 158 of 184, missed measured ordered moments by 0.3 μB on average, and gave an order to 10 of 11 that really have none. Its competing phases and elements may have used any of our builds. Put on one zero, their energies agreed within 0.13 meV per atom in nine of ten, but about one magnetic run in fifty ended in another state."}, "notes": ["The moments are spins alone, and a site's is that within a sphere whose radius is about 0.4 of its atom's shortest bond.", "A label such as V1 counts that element's sites, in the structure's order.", "A U can give moments to a compound with one d electron that really has none, as it does the metal SrVO₃, and VO₂, whose ions really pair."], "caution": "Some of these results are doubtful; see the notes after them.", "structure": {"cell": {"a": 5.151, "b": 5.174, "c": 7.226, "alpha": 106.11, "beta": 108.19, "gamma": 99.36}, "sites": [["V", "1a", 0, 0, 0], ["V", "1b", 0, 0, 0.5], ["H", "2i", 0.3289, 0.9606, 0.3142], ["P", "2i", 0.3271, 0.6637, 0.7665], ["O", "2i", 0.1195, 0.6935, 0.8794], ["O", "2i", 0.1251, 0.9436, 0.2673], ["O", "2i", 0.2568, 0.3569, 0.6288], ["O", "2i", 0.2991, 0.8467, 0.6288], ["O", "2i", 0.3687, 0.2464, 0.0758]], "relaxed_in": "r²SCAN+U (U = 1 eV on V)", "starting_structure": "a calculated one from the Materials Project"}, "values": {"magnetic_order": "ferromagnetic", "kind_of_order_is_decided_in_this_method": true, "net_moment_μB_per_formula_unit": 1.0, "magnetisation_T": 0.14, "site_moments_μB": {"V1": 0.82, "V2": 0.84}, "list_of_orders": [{"order": "parallel spins", "energy_meV_per_magnetic_atom": 0}, {"order": "spins opposed in none of the V1–V2 pairs at 3.61 Å, none of the V1–V1 pairs at 5.15 Å and all at 5.17 Å", "energy_meV_per_magnetic_atom": 0.6}, {"order": "spins opposed in none of the V1–V2 pairs at 3.61 Å, all of the V1–V1 pairs at 5.15 Å and none at 5.17 Å", "energy_meV_per_magnetic_atom": 1.5}, {"order": "spins opposed in all of the V1–V2 pairs at 3.61 Å, all of the V1–V1 pairs at 5.15 Å and all at 5.17 Å", "energy_meV_per_magnetic_atom": 5.0}]}, "ground_state": {"method": "r²SCAN+U", "program": "dft", "energy_above_hull_meV_per_atom": 11}, "notes_on_the_results": {"notes": ["By their coarse meshes of k-points, the list's energies can be several meV off.", "The crystal lies 11 meV per atom above another structure of this formula, one from OQMD in space group P-1 too but with its atoms arranged differently.", "This is the lowest state found from 14 collinear starts. The list's distances and energies, per V, are from rougher runs with fewer k-points, on the structure relaxed from parallel spins. With the full k-points, and relaxed only where that promised a gain, the best other state lies 0.6 meV per V higher. The list leaves out further states, from +1.5 up.", "The electrons with a U may settle in several states, and this is the lowest that a search found in this cell."]}}